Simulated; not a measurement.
{"formula": "HfNb3Mn8", "space_group": "Cm", "property": "electric field gradients and quadrupole couplings", "method": {"name": "r²SCAN", "program": "dft", "known_error": "In our tests on 74 crystals, none a known magnet or with a U, 83 quadrupole couplings lay typically 10% from the measured ones, but small ones can be far off, and in four salts with nearly degenerate d orbitals Fe's Mössbauer splittings were mostly 1.6 to 3 times too large."}, "notes": ["The gradients are for atoms at rest. Vzz is the tensor's principal value of largest size. A coupling is the size of eQVzz/h, for the isotope's tabulated quadrupole moment Q (Stone, IAEA, INDC(NDS)-0833, 2021). A site's number counts its element's sites in the structure's order.", "Spin–orbit coupling is left out, which can move the gradients at and beside Hf. In our tests it moved some heavy elements' by next to nothing, and Bi's in Bi₂Se₃ by over half.", "The gradients are those of the magnetic state, whose order, uneven filling of the orbitals or slight distortion can give a site a gradient or an asymmetry that the structure's symmetry forbids. Where it makes a site's atoms differ, the largest is given. An NQR line leaves out the hyperfine field of that order, which would split it.", "The remaining notes are on the crystal's structure and ground state.", "A non-collinear magnetic order, of which none was calculated, may be lower.", "r²SCAN can give a metal moments that are too large, or that the real one lacks, and can choose the wrong order.", "r²SCAN's large moments on Mn made several metals' volumes over 5% too large in our tests."], "caution": "Some of these results are doubtful; see the notes after them.", "structure": {"cell": {"a": 8.659, "b": 5.125, "c": 8.097, "beta": 90.17}, "sites": [["Hf", "2a", 0, 0, 0], ["Nb", "2a", 0.006, 0, 0.3686], ["Nb", "2a", 0.317, 0, 0.8581], ["Nb", "2a", 0.3196, 0, 0.503], ["Mn", "2a", 0.4869, 0, 0.1886], ["Mn", "2a", 0.6578, 0, 0.9329], ["Mn", "2a", 0.6624, 0, 0.4333], ["Mn", "2a", 0.832, 0, 0.6819], ["Mn", "4b", 0.071, 0.2477, 0.6812], ["Mn", "4b", 0.2496, 0.2472, 0.1827]], "relaxed_in": "r²SCAN", "starting_structure": "a calculated one from the Alexandria database"}, "values": {"sites": {"Hf": {"Vzz_1e21_V_per_m2": -5.98, "asymmetry": 0.48, "isotope": "177Hf", "quadrupole_coupling_size_MHz": 487, "highest_NQR_line_MHz": 102}, "Nb1": {"Vzz_1e21_V_per_m2": -2.66, "asymmetry": 0.19, "Vzz_axis": "at 35° to its shortest bond (to Mn)", "isotope": "93Nb", "quadrupole_coupling_size_MHz": 20.6, "highest_NQR_line_MHz": 3.42}, "Nb2": {"Vzz_1e21_V_per_m2": -4.2, "asymmetry": 0.18, "Vzz_axis": "towards a neighbouring Nb", "isotope": "93Nb", "quadrupole_coupling_size_MHz": 32.5, "highest_NQR_line_MHz": 5.4}, "Nb3": {"Vzz_1e21_V_per_m2": -3.65, "asymmetry": 0.45, "Vzz_axis": "towards a neighbouring Nb", "isotope": "93Nb", "quadrupole_coupling_size_MHz": 28.3, "highest_NQR_line_MHz": 4.63}, "Mn1": {"Vzz_1e21_V_per_m2": -0.57, "asymmetry": 0.73, "isotope": "55Mn", "quadrupole_coupling_size_MHz": 4.54, "highest_NQR_line_MHz": 1.26}, "Mn2": {"Vzz_1e21_V_per_m2": -2.9, "asymmetry": 0.27, "isotope": "55Mn", "quadrupole_coupling_size_MHz": 23.2, "highest_NQR_line_MHz": 6.85}, "Mn3": {"Vzz_1e21_V_per_m2": -2.87, "asymmetry": 0.5, "isotope": "55Mn", "quadrupole_coupling_size_MHz": 22.9, "highest_NQR_line_MHz": 6.57}, "Mn4": {"Vzz_1e21_V_per_m2": -0.77, "asymmetry": 0.71, "isotope": "55Mn", "quadrupole_coupling_size_MHz": 6.13, "highest_NQR_line_MHz": 1.7}, "Mn5": {"Vzz_1e21_V_per_m2": 0.45, "asymmetry": 0.27, "isotope": "55Mn", "quadrupole_coupling_size_MHz": 3.61, "highest_NQR_line_MHz": 1.07}, "Mn6": {"Vzz_1e21_V_per_m2": 0.51, "asymmetry": 0.95, "isotope": "55Mn", "quadrupole_coupling_size_MHz": 4.09, "highest_NQR_line_MHz": 1.09}}}, "ground_state": {"method": "r²SCAN", "program": "dft", "energy_above_hull_meV_per_atom": 0, "magnetic_order": "antiferromagnetic"}, "notes_on_the_results": {"notes": ["By Löwdin's projections, Nb1's d orbitals hold 4.49 electrons, and dxy + dx²−y² − (dxz + dyz)/2 − dz² is −0.07, with z along the axis of Vzz; Nb2's d orbitals hold 4.50 electrons, and dxy + dx²−y² − (dxz + dyz)/2 − dz² is −0.06, with z along the axis of Vzz; Nb3's d orbitals hold 4.48 electrons, and dxy + dx²−y² − (dxz + dyz)/2 − dz² is −0.10, with z along the axis of Vzz. These counts move charge from anions to cations, so they compare only between sites with like neighbours, and to about 0.03 electron. A positive imbalance makes Vzz more positive, but uneven p orbitals, which aren't counted, often outweigh it.", "At Hf, Mn1, Mn2, Mn3, Mn4, Mn5 and Mn6, a coarser mesh of k-points may change the gradient by up to a quarter, or by 0.04 × 10²¹ V/m² where it is small.", "Where the asymmetry is near 1, Vzz's sign and axis say little.", "The remaining notes are on the crystal's structure and ground state.", "The crystal's relaxation began in space group P3m1 with 12 atoms in the primitive cell, and didn't keep that symmetry.", "Against the structure on which the magnetic orders were first compared, the lowest one's relaxation strains the crystal by up to 2.2% and shifts atoms by up to 0.14 Å."]}, "run_times": {"this_property": ["r²SCAN single point with electric field gradients, 2 runs (24 atoms, spin-polarised): 2.7 min (240 k-points) and 7.1 min (512 k-points) on 16 vCPUs (AMD EPYC).", "r²SCAN single point (24 atoms, 240 k-points, spin-polarised): 5.0 min on 16 vCPUs (Intel Xeon).", "Together these used 3.9 vCPU-hours."]}}